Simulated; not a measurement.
{"material": "Fm-3m ZrN(100) on Fm-3m Rh₂P(111)", "family": "joints between two conductors", "design": {"substrate": "Rh2P", "film": "ZrN", "fit": 1}, "method": "One abrupt interface between two stoichiometric slabs in vacuum, at 0 K, with the film strained to the substrate. Indices are on the axes of each space group's standard setting. Each crystal was relaxed beforehand in r²SCAN+rVV10 in VASP. The learned potential PET-MAD ranked its faces and endings, and with D3 chose the arrangement, and but for magnetic metals and some other magnets set the film's thinning and inner displacements and each slab's far face, which DFT holds as they are. r²SCAN+rVV10 in our DFT code (PAW, 480 eV, dipole correction) relaxed up to 6 Å on each side of the interface, and the same atoms of each slab alone, for up to three pairs of endings. The values are those of the pair with the highest work of separation less the cost of its two cuts, which is the potential's less what the bare slabs gain in DFT.", "check_against_measurements": {"summary": "The works were compared with published values for 30 pairs. The 6 pairs of solid elements, whose values rest on estimated surface energies, were 0.27 J/m² off (root mean square), but the 24 of a metal on a carbide, nitride or boride, mostly measured as liquid drops and then raised by 28% (the median by which the solid metals' calculated surface energies exceed their liquids' measured surface tensions), were 1.3 J/m² too high on average, and their differences hardly beat predicting none (1.15 against 1.26 J/m²). The work functions of 41 faces, nearly all of elements, were 0.31 eV off, and 0.11 eV too low on average. Works between other compounds, and the distance, are unchecked. About a fifth of the library was added after this comparison: most of its magnets, ordered alloys and semimetals, every crystal of over 24 atoms, and those with Pr, Nd or a noble gas.", "properties": {"work of separation": {"bar": "missed, with an error in a change of 1.18 J/m², against a bar of 0.45 and 1.44 for predicting no change", "least_change_taken_as_resolved": "1.45 J/m²"}, "contact potential": {"bar": "missed, with an error in a change of 0.41 eV, against a bar of 0.30 and 0.82 for predicting no change", "least_change_taken_as_resolved": "0.45 eV"}}}, "warnings": ["Nothing tests whether the two crystals would react, or whether this interface could be grown. Other faces, endings or oxygen contents can give very different values."], "substrate": {"formula": "Rh2P", "space_group": "Fm-3m", "lattice_lengths_A": [5.498, 5.498, 5.498], "face": "(111)", "cells_in_the_ending": 1, "outer_planes_before_relaxing": "Rh, P at 0.8 Å, Rh at 1.6 Å", "bare_work_function_eV": 4.7}, "film": {"formula": "ZrN", "space_group": "Fm-3m", "lattice_lengths_A": [4.58, 4.58, 4.58], "face": "(100)", "cells_in_the_ending": 1, "outer_planes_before_relaxing": "ZrN, ZrN at 2.3 Å", "note": "The lattice lengths are the unstrained crystal's, and the bare levels the strained film's.", "bare_work_function_eV": 2.24}, "fit": "6 cells of ZrN(100) on 5 of Rh₂P(111), with [01-1] along [1-21], in 65.4 Å² and 132 atoms; the film is strained by +4.0% and +0.0% in the plane and −0.5% along its normal", "values": {"work_of_separation_J_per_m2": 2.75, "shortest_distance_across_A": 2.1, "contact_potential_eV": -2.46}, "standard_errors": {}, "definitions": {"work_of_separation_J_per_m2": "The energy to part the interface into two relaxed slabs, with the film still strained.", "shortest_distance_across_A": "The shortest distance between an atom of the substrate and one of the film.", "contact_potential_eV": "The film's work function less the substrate's, on the bare faces that join."}, "search": ["the learned potential PET-MAD, with D3's dispersion, relaxed 32 placings, and has a work of separation of 2.71 J/m² for this one", "Rh₂P ends, before relaxing and in one cell of its face, in Rh, P at 0.8 Å, Rh at 1.6 Å", "ZrN ends, before relaxing and in one cell of its face, in ZrN, ZrN at 2.3 Å"], "other_endings": [], "bonding": "shortest distance across 2.10 Å (N–Rh, the film's atom first); contacts within 1.17 times their covalent radii and 0.7 Å of both atoms' shortest: N–Rh 6.1 per nm² at 2.10–2.33 Å, Zr–Rh 9.2 per nm² at 2.70–2.90 Å, Zr–P 7.6 per nm² at 2.88–3.15 Å", "structure": {"cell_A": [[0.0, 6.734, 0.0], [-9.719, -3.367, 0.0], [0.0, 0.0, 38.4]], "symbols": "Rh P Rh Rh P Rh Rh P Rh Rh P Rh Rh P Rh Rh P Rh Rh P Rh Rh P Rh Rh P Rh Rh P Rh Rh P Rh Rh P Rh Rh P Rh Rh P Rh Rh P Rh Rh P Rh Rh P Rh Rh P Rh Rh P Rh Rh P Rh Zr N Zr N Zr N Zr N Zr N Zr N Zr N Zr N Zr N Zr N Zr N Zr N Zr N Zr N Zr N Zr N Zr N Zr N Zr N Zr N Zr N Zr N Zr N Zr N Zr N Zr N Zr N Zr N Zr N Zr N Zr N Zr N Zr N Zr N Zr N Zr N", "substrate_atoms": 60, "positions_from_the_learned_potential_A": [[-7.77, 2.24, 6.93], [-7.77, -0.0, 7.65], [-5.83, 1.12, 8.47], [-7.77, -0.0, 10.03], [-5.83, 1.12, 10.82], [-7.78, 2.24, 11.61], [-5.83, 1.11, 13.18], [-7.78, 2.24, 13.97], [-7.76, 0.01, 14.77], [-7.85, 2.27, 16.34], [-7.84, 0.01, 17.18], [-5.83, 1.1, 17.57], [-3.88, 2.24, 6.93], [-3.89, -0.0, 7.65], [-1.94, 1.12, 8.47], [-3.89, -0.0, 10.03], [-1.94, 1.12, 10.82], [-3.89, 2.24, 11.61], [-1.95, 1.13, 13.18], [-3.88, 2.24, 13.97], [-3.9, 0.01, 14.78], [-3.82, 2.27, 16.33], [-3.82, 0.01, 17.18], [-1.83, 1.13, 17.95], [-5.83, -1.13, 6.93], [-5.83, 3.36, 7.65], [-3.89, 4.49, 8.47], [-5.83, 3.37, 10.03], [-3.89, 4.49, 10.82], [-5.83, -1.12, 11.61], [-3.89, 4.49, 13.2], [-5.83, -1.13, 13.98], [-5.83, 3.32, 14.75], [-5.83, -1.2, 16.32], [-5.83, 3.36, 17.09], [-3.95, 4.5, 18.05], [-9.72, -1.13, 6.93], [-9.72, 3.36, 7.65], [-7.77, -2.25, 8.47], [-9.72, 3.37, 10.03], [-7.78, -2.24, 10.82], [0.0, 2.24, 11.61], [-7.77, -2.24, 13.2], [-9.7, -1.11, 13.97], [-0.03, 0.01, 14.74], [-9.69, -1.11, 16.34], [-9.68, -3.34, 17.09], [-7.72, -2.24, 18.06], [-1.94, 5.61, 6.93], [-1.94, 3.36, 7.65], [-9.72, 1.12, 8.47], [-1.94, 3.37, 10.03], [-0.0, 4.49, 10.82], [-1.94, 5.61, 11.61], [-9.72, 1.13, 13.18], [-1.96, 5.62, 13.97], [-1.92, 3.38, 14.74], [-1.98, 5.62, 16.34], [-1.99, 3.39, 17.09], [-0.12, 4.5, 17.95], [-0.98, 4.63, 31.29], [-9.08, 2.95, 31.47], [-9.08, -0.42, 29.12], [-0.98, 4.63, 29.16], [-0.98, 4.63, 26.86], [-2.6, 2.94, 26.86], [-9.08, -0.42, 24.58], [-0.98, 4.63, 24.58], [-0.98, 4.63, 22.31], [-9.08, -0.43, 22.23], [-9.02, -0.43, 19.97], [-0.97, 4.64, 20.07], [-0.98, 1.26, 31.29], [-9.08, -0.42, 31.47], [-9.08, 2.94, 29.12], [-0.98, 1.26, 29.16], [-0.98, 1.26, 26.86], [-2.6, -0.42, 26.86], [-9.08, 2.94, 24.58], [-0.98, 1.26, 24.58], [-0.99, 1.26, 22.31], [-9.08, 2.95, 22.23], [-9.1, 2.93, 19.96], [-0.99, 1.27, 20.07], [-4.22, 4.63, 31.29], [-2.6, -0.42, 31.47], [-2.6, 2.94, 29.12], [-4.22, 4.63, 29.16], [-4.22, 4.63, 26.86], [-5.84, 2.94, 26.86], [-2.6, 2.94, 24.58], [-4.22, 4.63, 24.58], [-4.23, 4.63, 22.3], [-2.6, 2.95, 22.23], [-2.59, 2.93, 19.95], [-4.24, 4.62, 20.11], [-4.22, 1.26, 31.29], [-2.6, 2.95, 31.47], [-2.6, -0.42, 29.12], [-4.22, 1.26, 29.16], [-4.22, 1.26, 26.86], [-5.84, -0.42, 26.86], [-2.6, -0.42, 24.58], [-4.22, 1.26, 24.58], [-4.23, 1.26, 22.33], [-2.6, -0.43, 22.23], [-2.66, -0.43, 19.97], [-4.24, 1.28, 20.2], [-7.46, -2.1, 31.29], [-5.84, -0.42, 31.47], [-5.84, 2.94, 29.12], [-7.46, -2.11, 29.16], [-7.46, -2.11, 26.86], [-9.08, 2.94, 26.86], [-5.84, 2.94, 24.58], [-7.46, -2.11, 24.58], [-7.45, -2.11, 22.31], [-5.84, 2.95, 22.24], [-5.84, 2.89, 19.91], [-7.44, -2.11, 20.11], [-7.46, 1.26, 31.29], [-5.84, 2.95, 31.47], [-5.84, -0.42, 29.12], [-7.46, 1.26, 29.16], [-7.46, 1.26, 26.86], [-9.08, -0.42, 26.86], [-5.84, -0.42, 24.58], [-7.46, 1.26, 24.58], [-7.46, 1.26, 22.33], [-5.84, -0.43, 22.22], [-5.84, -0.38, 19.87], [-7.44, 1.29, 20.2]], "relaxed_positions_A": [[-7.77, 2.24, 6.93], [-7.77, -0.0, 7.65], [-5.83, 1.12, 8.47], [-7.77, -0.0, 10.03], [-5.83, 1.12, 10.82], [-7.78, 2.24, 11.61], [-5.83, 1.11, 13.18], [-7.78, 2.24, 13.98], [-7.76, 0.02, 14.79], [-7.84, 2.27, 16.38], [-7.8, 0.01, 17.16], [-5.83, 1.12, 17.67], [-3.88, 2.24, 6.93], [-3.89, -0.0, 7.65], [-1.94, 1.12, 8.47], [-3.89, -0.0, 10.03], [-1.94, 1.12, 10.82], [-3.89, 2.24, 11.61], [-1.95, 1.13, 13.19], [-3.88, 2.24, 13.98], [-3.9, 0.02, 14.79], [-3.81, 2.27, 16.38], [-3.85, 0.01, 17.16], [-1.85, 1.12, 17.98], [-5.83, -1.13, 6.93], [-5.83, 3.36, 7.65], [-3.89, 4.49, 8.47], [-5.83, 3.37, 10.03], [-3.89, 4.49, 10.82], [-5.83, -1.12, 11.61], [-3.89, 4.49, 13.2], [-5.83, -1.13, 13.99], [-5.83, 3.33, 14.78], [-5.83, -1.19, 16.37], [-5.83, 3.36, 17.11], [-3.91, 4.47, 18.09], [-9.72, -1.13, 6.93], [-9.72, 3.36, 7.65], [-7.77, -2.25, 8.47], [-9.72, 3.37, 10.03], [-7.78, -2.24, 10.82], [0.0, 2.24, 11.61], [-7.77, -2.24, 13.2], [-9.7, -1.11, 13.98], [-0.02, 0.01, 14.77], [-9.67, -1.11, 16.38], [-9.7, -3.35, 17.11], [-7.74, -2.26, 18.09], [-1.94, 5.61, 6.93], [-1.94, 3.36, 7.65], [-9.72, 1.12, 8.47], [-1.94, 3.37, 10.03], [-0.0, 4.49, 10.82], [-1.94, 5.61, 11.61], [-9.71, 1.13, 13.19], [-1.95, 5.62, 13.98], [-1.91, 3.38, 14.77], [-1.99, 5.62, 16.39], [-1.96, 3.39, 17.11], [-0.08, 4.49, 17.97], [-0.97, 4.61, 31.33], [-9.06, 2.93, 31.5], [-9.07, -0.44, 29.15], [-0.97, 4.61, 29.19], [-0.97, 4.61, 26.89], [-2.59, 2.93, 26.89], [-9.07, -0.44, 24.61], [-0.97, 4.61, 24.61], [-0.95, 4.6, 22.36], [-9.07, -0.44, 22.27], [-9.03, -0.46, 20.02], [-0.97, 4.61, 20.12], [-0.97, 1.24, 31.33], [-9.06, -0.44, 31.5], [-9.07, 2.93, 29.15], [-0.97, 1.24, 29.19], [-0.97, 1.24, 26.89], [-2.59, -0.44, 26.89], [-9.07, 2.93, 24.61], [-0.97, 1.24, 24.61], [-0.98, 1.24, 22.36], [-9.07, 2.92, 22.27], [-9.08, 2.92, 20.02], [-0.96, 1.24, 20.12], [-4.21, 4.61, 31.33], [-2.58, -0.44, 31.5], [-2.59, 2.93, 29.15], [-4.21, 4.61, 29.19], [-4.21, 4.61, 26.89], [-5.83, 2.93, 26.89], [-2.59, 2.93, 24.61], [-4.21, 4.61, 24.61], [-4.21, 4.6, 22.34], [-2.59, 2.92, 22.27], [-2.57, 2.92, 20.02], [-4.24, 4.61, 20.16], [-4.21, 1.24, 31.33], [-2.58, 2.93, 31.5], [-2.59, -0.44, 29.15], [-4.21, 1.24, 29.19], [-4.21, 1.24, 26.89], [-5.83, -0.44, 26.89], [-2.59, -0.44, 24.61], [-4.21, 1.24, 24.61], [-4.22, 1.24, 22.36], [-2.59, -0.44, 22.27], [-2.62, -0.46, 20.02], [-4.2, 1.25, 20.23], [-7.45, -2.12, 31.33], [-5.82, -0.44, 31.5], [-5.83, 2.93, 29.15], [-7.45, -2.12, 29.19], [-7.45, -2.12, 26.89], [-9.07, 2.93, 26.89], [-5.83, 2.93, 24.61], [-7.45, -2.12, 24.61], [-7.45, -2.13, 22.34], [-5.83, 2.92, 22.27], [-5.83, 2.91, 19.96], [-7.42, -2.13, 20.16], [-7.45, 1.24, 31.33], [-5.82, 2.93, 31.5], [-5.83, -0.44, 29.15], [-7.45, 1.24, 29.19], [-7.45, 1.24, 26.89], [-9.07, -0.44, 26.89], [-5.83, -0.44, 24.61], [-7.45, 1.24, 24.61], [-7.44, 1.24, 22.36], [-5.83, -0.43, 22.26], [-5.83, -0.42, 19.98], [-7.46, 1.25, 20.23]], "largest_force_eV_per_A": 0.02}, "run_times": ["structure search with the learned potential PET-MAD and D3 (132 atoms): 216 s on 16 vCPUs (AMD EPYC).", "r²SCAN+rVV10 relaxation of a slab in our DFT code, 3 runs (60 to 132 atoms): 47 to 434 s each on 16 vCPUs (AMD EPYC).", "r²SCAN+rVV10 single point of a slab in our DFT code, 3 runs (60 to 132 atoms): 68 to 508 s each on 16 vCPUs (AMD EPYC, Intel Xeon)."]}